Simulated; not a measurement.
{"title": "Diffusion of W through Al₃Sc, by Al vacancies", "series": ["Guests in Al₃Sc, on the Al site", "W in intermetallic compounds, on a host atom's site"], "method": "Plane-wave PAW DFT in our DFT code, in a neutral periodic cell of the ideal crystal, of fixed size, at 0 K, with no zero-point energy or spin–orbit coupling. The learned potential PET-OMat-S 1.0 proposed starting structures, and gives none of the values. r²SCAN relaxed them with quicker settings: a 2×2×2 k-mesh, a smearing of 0.2 eV, coarser grids, larger cores for a host's late metals, and plane waves that fade out around 390 eV. r²SCAN's energies are single points at those structures, on a 6×6×6 mesh (interpolated from a coarser one) with that cutoff at 390 eV and a search for lower electronic and magnetic states, and are extrapolated from a smearing of 0.1 eV to none. PBEsol, RPBE and optB86b-vdW gave single points on the coarse mesh, with spin only where r²SCAN has moments and with those structures stretched to each one's own lattice, and take r²SCAN's correction for the mesh.", "search": "The potential found 12 forms and tried 52 paths between them. r²SCAN then made 14 relaxations, screened the saddles that could matter by single points, and made 6 climbing-image elastic bands, from bent starts. No saddle's vibrations were calculated. The search allows one vacancy, within 5.3 Å of the guest, and at most one host atom on a wrong site, so it leaves out clusters of vacancies. This is diffusion through the perfect lattice, while in a real film grain boundaries are often much faster.", "definitions": "The migration barrier is the highest saddle of the lowest path found on which the guest can travel without end, over the defect's lowest form. The pair has to travel as a whole, so the vacancy must also get round the guest, or leave it and come back. A binding energy is positive where the two attract. The activation energies are the highest saddle over the lone guest on its site, with and without the cost of making the vacancy, and hold at low temperature while few guests are paired. But where a vacancy costs less than the binding energy, most guests on these sites are paired in equilibrium, so the one with equilibrium vacancies counts from the pair, and equals the migration barrier. Clusters aren't allowed for. A guest that prefers another sort of site has to pay that difference too. A removed host atom goes to a reservoir at either of two limits. Each is where the host meets that pure element (face-centred cubic Al; hexagonal close-packed Sc) or, if that comes first, where the other element's vacancies cost nothing. Each method has its own limits, which are named as in r²SCAN. These are outer bounds, which ignore antisites, the host's other compounds and any that the guest would form. A relaxation volume is by how much the defect would swell a free crystal, and directions are on the conventional cell's three axes.", "known_errors": "Against measurements, the main method's activation energies with equilibrium vacancies, taken at a pure element's chemical potential or midway between the two and not at these records' narrower limits, were 51% off on average (2.25 eV, and at worst 101% too high, for Mo in MoSi₂) for 10 cases in TiC, ZrC, NbC, NiAl, MoSi₂, TiSi₂, CoSi₂ and TiN, and 9 were too high. That misses our mark for the values. The other functionals erred alike. The cell's size and the search's limits explain a part. The rest, which wasn't tested, is probably that real samples are off stoichiometry, and diffuse by clusters of defects or along boundaries. So diffusion in a real film may be many decades faster. The barrier wasn't checked apart from the other terms. In tests, a final mesh 1.6 times as dense moved 9 barriers by 0.01 eV on average (0.4% of their size, and 0.03 eV at most), and 21 vacancies' formation energies by 0.03 eV on average (1.4% of their size, and 0.13 eV at most). Cells of twice the size moved 14 barriers by 0.09 eV on average (3.0% of their size, and 0.39 eV at most), and 12 vacancies' formation energies by 0.07 eV on average (2.3% of their size, and 0.29 eV at most). VASP in our DFT code's place moved 7 barriers by 0.01 eV on average (0.3% of their size, and 0.02 eV at most), and 4 vacancies' formation energies by 0.01 eV on average (0.3% of their size, and 0.02 eV at most). The search can miss a lower path or form. Of 53 routes that a test searched again, twice as hard and with other potentials, 4 ended with a saddle or a resting form over 0.1 eV lower, and 2 with one that much higher, by up to 23% of the barrier. Binding energies are less sure in proportion. The denser mesh moved 7 of them by 0.03 eV on average (9% of their size, and 0.06 eV at most), and the larger cells moved 10 by 0.04 eV (10%, and 0.14 eV at most).", "host": {"name": "Al₃Sc", "structure": "Cu₃Au type", "space_group": "Pm-3m (221)", "r²SCAN lattice constants, Å": [4.087, 4.087, 4.087], "r²SCAN bulk modulus, GPa": 94, "supercell": "108 sites, at least 12.26 Å from their images", "formation energy, eV per atom": {"r²SCAN": -0.49, "PBEsol": -0.47, "RPBE": -0.44, "optB86b-vdW": -0.48}, "r²SCAN mean Bader charges, e": {"Al": -0.42, "Sc": 1.25}, "r²SCAN chemical potentials, in eV from the pure elements'": {"Al-rich": {"Al": 0.0, "Sc": -1.96}, "Sc-rich": {"Al": -0.65, "Sc": 0.0}}}, "values": {"migration barrier, eV": {"r²SCAN": 2.33, "PBEsol": 2.18, "RPBE": 2.16, "optB86b-vdW": 2.13}, "vacancy's formation energy, eV": {"against pure Al": {"r²SCAN": 1.51, "PBEsol": 1.57, "RPBE": 1.35, "optB86b-vdW": 1.45}, "Al-rich": {"r²SCAN": 1.51, "PBEsol": 1.57, "RPBE": 1.35, "optB86b-vdW": 1.45}, "Sc-rich": {"r²SCAN": 0.86, "PBEsol": 0.94, "RPBE": 0.76, "optB86b-vdW": 0.81}}, "activation energy with equilibrium vacancies, eV": {"Al-rich": {"r²SCAN": 3.71, "PBEsol": 3.63, "RPBE": 3.38, "optB86b-vdW": 3.47}, "Sc-rich": {"r²SCAN": 3.05, "PBEsol": 3.0, "RPBE": 2.79, "optB86b-vdW": 2.83}}, "binding energy of the lowest pair, eV": {"r²SCAN": 0.14, "PBEsol": 0.13, "RPBE": 0.13, "optB86b-vdW": 0.12}, "activation energy at a fixed concentration of vacancies, eV": {"r²SCAN": 2.19, "PBEsol": 2.05, "RPBE": 2.03, "optB86b-vdW": 2.02}, "r²SCAN binding energy of a pair 5.01 Å apart, partly with the quicker settings, eV": -0.1, "the path's highest hop that moves the guest": {"in which": "the guest moves 2.91 Å", "its top over the lowest pair, eV": {"r²SCAN": 2.33, "PBEsol": 2.18, "RPBE": 2.16, "optB86b-vdW": 2.13}}, "directions": "That barrier is for travel in all three dimensions.", "agreement": "r²SCAN, PBEsol, RPBE and optB86b-vdW put the migration barrier from 2.13 to 2.33 eV, a spread of 9% of r²SCAN's value."}, "rates": {"about": "Each is log₁₀ of a rate in s⁻¹, as ν exp(−E/kT) with that functional's energy. ν is 2.3 THz, the frequency in a sine-shaped well of the limiting hop's r²SCAN height, length and mass. That leaves out the entropy and the number of equivalent hops, which can add two or more decades, and an error of 0.1 eV is 0.75 decades at 400 °C.", "one pair's passages over the highest saddle": {"100 °C": {"r²SCAN": -19.2, "PBEsol": -17.1, "RPBE": -16.8, "optB86b-vdW": -16.5}, "400 °C": {"r²SCAN": -5.1, "PBEsol": -4.0, "RPBE": -3.8, "optB86b-vdW": -3.6}, "800 °C": {"r²SCAN": 1.4, "PBEsol": 2.1, "RPBE": 2.2, "optB86b-vdW": 2.3}}}, "the lowest form, in r²SCAN": {"form": "The guest is on a site of Al, 0.03 Å from its centre. Empty site: Al (4.1 Å from the guest).", "guest's nearest atoms' distances, Å": {"Al": [2.77, 2.78, 2.79, 2.79, 2.79, 2.79, 2.8, 2.8], "Sc": [2.88, 2.88, 2.94, 2.94]}, "guest's Bader charge, e": -2.06, "guest's Bader volume, Å³": 27.4, "guest's moment, μB": 0.0, "relaxation volume, Å³": 1.2, "atoms around the guest (x y z from it, Å)": "Al 1.94 0.00 1.99; Al 1.93 0.00 -1.99; Al -0.02 1.96 1.99; Al -0.02 -1.96 1.99; Al -0.02 1.96 -1.99; Al -0.02 -1.96 -1.99; Al -1.98 0.00 1.98; Al -1.98 0.00 -1.99; Sc 2.03 -2.05 0.00; Sc 2.03 2.05 0.00; Sc -2.10 2.06 0.00; Sc -2.10 -2.06 0.00"}, "the highest saddle, in r²SCAN": {"on a hop in which": "the guest moves 2.91 Å", "guest's nearest atoms' distances, Å": {"Al": [2.53, 2.53, 2.85, 2.85, 3.26, 3.26], "Sc": [2.76, 2.76]}, "guest's Bader charge, e": -1.95, "guest's Bader volume, Å³": 32.4, "guest's moment, μB": 0.0, "relaxation volume, Å³": -1.3, "atoms around the guest (x y z from it, Å)": "Al 2.23 0.85 0.85; Al -2.23 0.85 0.85; Sc 2.18 -1.20 -1.20; Sc -2.18 -1.20 -1.20; Al 0.00 0.78 2.74; Al 0.00 2.74 0.78; Al 0.00 -3.07 -1.09; Al 0.00 -1.09 -3.07"}, "path": {"about": "Energies here are r²SCAN's with the quicker settings, over form A, which is the lowest with the final ones. These hops can be repeated without end, and each round advances the guest by 2.36 Å along [1 1 -1] on average.", "forms": {"A": {"energy, eV": 0.0, "form": "The guest is on a site of Al, 0.03 Å from its centre. Empty site: Al (4.1 Å from the guest)."}, "B": {"energy, eV": 0.74, "form": "The guest is on a site of Al, 0.02 Å from its centre. Empty site: Al (2.9 Å from the guest)."}, "C": {"energy, eV": 0.24, "form": "The guest is on a site of Al, 0.01 Å from its centre. Empty site: Al (5.0 Å from the guest)."}}, "hops": [{"from": "A", "to": "B", "in which": "an atom of Al moves 2.87 Å", "top, eV": 1.49}, {"from": "B", "to": "B", "in which": "the guest moves 2.91 Å", "top, eV": 2.47}, {"from": "B", "to": "A", "in which": "an atom of Al moves 2.87 Å", "top, eV": 1.49}, {"from": "A", "to": "C", "in which": "an atom of Al moves 2.83 Å", "top, eV": 1.11}, {"from": "C", "to": "C", "in which": "an atom of Al moves 2.85 Å", "top, eV": 1.36}, {"from": "C", "to": "A", "in which": "an atom of Al moves 2.83 Å", "top, eV": 1.11}]}, "run_times": ["r²SCAN relaxation of the perfect supercell, in our DFT code (108 atoms): 33 s on 16 vCPUs (AMD EPYC).", "r²SCAN single points at the full cutoff, on the fine mesh with a search for lower electronic states, and on the coarse mesh, in our DFT code, 5 runs (107 to 108 atoms): 407 to 697 s each on 16 vCPUs (AMD EPYC).", "single points in PBEsol, RPBE, optB86b-vdW, in our DFT code, 4 runs (107 to 108 atoms): 71 to 135 s each on 8 vCPUs (AMD EPYC).", "relaxations of a reference crystal or molecule in each functional, in our DFT code, 8 runs (1 to 4 atoms): 4 to 13 s each on 8 vCPUs (AMD EPYC).", "a search for forms and paths with the learned potential PET-OMat-S 1.0, which only proposes structures (107 atoms): 250 s on 8 vCPUs (Intel Xeon).", "a stretch of the search for the lowest path, which is many r²SCAN relaxations and elastic bands, in our DFT code (107 atoms): 1,944 s on 16 vCPUs (AMD EPYC).", "a search for single sites' forms with the learned potential PET-OMat-S 1.0, which only proposes structures, 2 runs (107 to 108 atoms): 47 to 114 s each on 4 vCPUs (Intel Xeon).", "r²SCAN relaxations of one site, in our DFT code, 2 runs (107 to 108 atoms): 89 to 145 s each on 8 vCPUs (AMD EPYC, Intel Xeon)."]}